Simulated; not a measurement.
{"formula": "MgZrIrIn", "space_group": "F-43m", "property": "doping limits", "method": {"name": "r²SCAN supercells of the charged native defects, at one k-point, corrected for their size, and set against HSE06's band edges", "program": "VASP 6.6.1, with our DFT code for the band edges and the permittivity, and pydefect 0.10.1 for the correction", "known_error": "Where two crystals' limits differed by 0.75 eV or more, the one with the lower value had reached the higher measured carrier density in 26 of 26 p-type pairs, mostly against three oxides, and 36 of 47 n-type ones, and in wide gaps the limits can be too hopeful by 0.7 eV or more."}, "notes": ["A limit is the Fermi level at which the first of these native defects costs nothing, and says nothing of whether a dopant dissolves or is shallow.", "The remaining notes are on the crystal's structure and ground state.", "In an intermetallic compound, boride, carbide or silicide of a transition metal, the gap in r²SCAN can be too wide as well as too narrow."], "caution": "Some of these results are doubtful; see the notes after them.", "structure": {"cell": {"a": 6.596}, "sites": [["Mg", "4a", 0, 0, 0], ["Zr", "4c", 0.25, 0.25, 0.25], ["Ir", "4b", 0.5, 0.5, 0.5], ["In", "4d", 0.75, 0.75, 0.75]], "relaxed_in": "r²SCAN", "starting_structure": "a calculated one from the Open Quantum Materials Database"}, "values": {"host_band_gap_eV": 1.1, "p_type_limit_above_valence_band_eV": -0.21, "n_type_limit_below_conduction_band_eV": 0.82, "growth_for_these_limits": "the only one that competing phases leave"}, "ground_state": {"method": "r²SCAN", "program": "our DFT code", "energy_above_hull_meV_per_atom": 28, "magnetic_order": "none"}, "notes_on_the_results": {"notes": ["The limits are from vacancies of Mg, Zr, Ir and In; interstitial Mg, Zr, Ir and In; the antisites Mg on Zr, Mg on Ir, Mg on In, Zr on Mg, Zr on Ir, Zr on In, Ir on Mg, Ir on Zr, Ir on In, In on Mg, In on Zr and In on Ir. Net charges are in brackets, with any spin. The elements' usual charges are no guide here, so each is taken with its electrons paired at growing charges of both signs, up to one that is too great for it, and beyond 4 only as far as its ions' full charges lead. One that involves only Mg keeps its usual charge, though. Unpaired electrons are tried where one of those states has a level for them. A listed state needn't be the defect's stable one anywhere in the gap, and at a high charge may include carriers that the host traps beside it. A defect that rebuilds its bonds in a way that wasn't calculated may cost less, which would make a limit too hopeful. The supercell has 52 atoms, and its images lie 10.4 Å apart. There, at one mean-value k-point, away from Γ, VASP relaxed 191 defect structures with PBEsol, and then, with r²SCAN, each defect's best at each charge that it held. A relaxation stops, often at its first step in the second functional, once it is predicted to gain under 4 meV more in the first or 8 meV in the second, and that gain is counted. One that runs out of steps may have up to 50 meV left. The size correction (after Kumagai and Oba) uses a static permittivity of 36.", "Aligned by the mean electrostatic potential, HSE06's valence-band top lies 0.20 eV below r²SCAN's, and its conduction-band bottom 0.02 eV above r²SCAN's, whose gap is 0.88 eV with the supercell's settings. These values leave out spin–orbit coupling, which narrows the ground state's gap by 0.02 eV. The chemical potentials are bounded by the crystal's competing phases, calculated in our DFT code with r²SCAN at 0 K. Any lower form of its own formula is ignored. These energies put the crystal 28 meV per atom above its competing phases of other formulas, which is within the functional's error, so it is taken as level with them, which narrows the chemical potentials' range or fixes them.", "p-type limit: −0.21 eV, counted from the valence-band top into the gap, and so inside the band. Only with the Fermi level there would Zr on Mg (2+) cost nothing. By HSE06's edges that is too near the edge to tell whether p-type doping is hindered. This is with chemical potentials, counted from the elements at 0 K, of −0.07 eV for Mg, −0.89 eV for Zr, −1.19 eV for Ir and −0.27 eV for In, in equilibrium with solid Mg₄₄Ir₇ from the Materials Project, solid Mg₆IrIn₂ (structure by analogy), solid Zr₃Ir₂In₃ from OQMD and solid MgZrIr₂ from the Materials Project. The limit depends on how stable solid Mg₆IrIn₂ and solid Zr₃Ir₂In₃ really are, for which only a predicted structure was used.", "In that growth, with the Fermi level at the valence-band top, the formation energies, in the order in which the donors would pin it, are 0.42 eV for Zr on Mg (2+), 1.11 eV for In on Ir (4+), 0.30 eV for Zr on In (+), 1.23 eV for Mg on Ir (3+), 1.63 eV for In on Ir (3+, spin 1/2), 2.97 eV for Ir on In (5+, spin 1/2), 2.63 eV for Ir on In (4+, spin 1), 0.74 eV for Ir on Mg (+), 2.47 eV for Ir on Zr (3+), 2.61 eV for In on Zr (3+), 0.87 eV for In on Mg (+), 2.69 eV for Ir on In (3+, spin 1/2), 1.80 eV for Mg on Ir (2+, spin 1/2), 2.80 eV for the Ir vacancy (3+, spin 1), 0.98 eV for Zr on Mg (+, spin 1/2), 2.24 eV for In on Ir (2+, spin 1), 2.31 eV for In on Zr (2+, spin 1/2), 2.39 eV for the Ir vacancy (2+, spin 1/2), 2.69 eV for Ir on Zr (2+, spin 1/2), 2.73 eV for Ir on In (2+), 5.73 eV for interstitial In (3+), 8.16 eV for interstitial Zr (4+), 2.10 eV for the Ir vacancy (+), 2.13 eV for In on Zr (+), 6.52 eV for interstitial Zr (3+, spin 1/2), 4.77 eV for interstitial Mg (2+), 2.46 eV for Mg on Ir (+, spin 1), 2.48 eV for Ir on Zr (+, spin 1), 5.36 eV for interstitial Ir (2+, spin 1/2), 2.97 eV for Ir on In (+, spin 1/2), 6.12 eV for interstitial In (2+, spin 1/2), 6.85 eV for interstitial Zr (2+), 5.21 eV for interstitial Ir (+), 5.32 eV for interstitial Mg (+, spin 1/2), 6.59 eV for interstitial In (+) and 7.37 eV for interstitial Zr (+, spin 1/2). Where a defect costs more at a greater charge, by these energies it never takes that charge with the Fermi level in the gap. Zr on Mg (2+) has 4 Zr at 2.86 to 2.92 Å, 4 In at 2.90 to 2.93 Å and 6 Ir at 3.23 to 3.32 Å, where Mg had 4 Zr at 2.86 Å, 4 In at 2.86 Å and 6 Ir at 3.30 Å.", "n-type limit: 0.82 eV, counted from the conduction-band bottom into the gap. With the Fermi level there, the Zr vacancy (4−) costs nothing. This is in the same growth. The limit depends on how stable solid Mg₆IrIn₂ and solid Zr₃Ir₂In₃ really are, for which only a predicted structure was used.", "In that growth, with the Fermi level at the conduction-band bottom, the formation energies, in the order in which the acceptors would pin it, are −3.30 eV for the Zr vacancy (4−), −1.60 eV for the Mg vacancy (2−), −0.57 eV for Mg on In (−), −1.28 eV for the In vacancy (3−), −0.43 eV for Mg on Zr (2−), 0.72 eV for Ir on Zr (4−, spin 1/2), 0.80 eV for Ir on In (4−), 0.81 eV for Ir on Zr (3−, spin 1), 1.18 eV for In on Zr (3−), 1.32 eV for Ir on In (3−, spin 1/2), 1.00 eV for Ir on Zr (2−, spin 1/2), 1.62 eV for Ir on Mg (3−), 1.09 eV for In on Zr (2−, spin 1/2), 2.70 eV for Zr on Ir (4−, spin 1/2), 1.43 eV for Ir on Mg (2−, spin 1/2), 2.58 eV for the Ir vacancy (3−), 2.65 eV for Zr on Ir (3−, spin 1), 1.97 eV for Ir on In (2−, spin 1), 1.05 eV for In on Zr (−), 4.55 eV for In on Ir (4−), 1.32 eV for Ir on Zr (−), 4.03 eV for In on Ir (3−, spin 3/2), 1.35 eV for Ir on Mg (−, spin 1), 2.72 eV for Zr on Ir (2−, spin 3/2), 1.51 eV for In on Mg (−), 4.97 eV for interstitial Ir (3−), 1.79 eV for Zr on Mg (−, spin 1/2), 3.81 eV for In on Ir (2−, spin 1), 6.53 eV for interstitial In (3−), 4.86 eV for interstitial Ir (2−, spin 1/2), 2.71 eV for the Ir vacancy (−), 2.80 eV for Ir on In (−, spin 1/2), 6.65 eV for interstitial In (2−, spin 1/2), 3.45 eV for Zr on Ir (−, spin 2), 4.85 eV for interstitial Ir (−) and 6.91 eV for interstitial In (−, spin 1). Where a defect costs more at a greater charge, by these energies it never takes that charge with the Fermi level in the gap. Around the Zr vacancy (4−), one Mg atom nearby moves 1.0 Å towards the site, and then has 3 In at 2.80 Å, 3 Ir at 2.85 Å, 3 Mg at 2.99 Å and 3 Zr at 3.25 Å, while 3 other Mg atoms move 1.0 Å towards the site.", "The Zr vacancy (2+), the Zr vacancy (+), the In vacancy (+), interstitial Ir (3+), Mg on Zr (2+), Mg on Zr (+), Mg on In (+), Zr on Mg (4+), Zr on Mg (3+), Zr on Ir (+), Zr on In (3+), Zr on In (2+), Ir on Mg (3+), Ir on Mg (2+), In on Mg (3+), In on Mg (2+), the Zr vacancy (2−) and the In vacancy (−) are left out, since each doesn't hold that charge here, and takes electrons from the valence band or from distant atoms. The Ir vacancy (2−), interstitial Zr (2−), interstitial Zr (−), Mg on Zr (4−), Mg on Zr (3−), Mg on Ir (−), Mg on In (3−), Mg on In (2−), Zr on Mg (2−), Zr on In (−), In on Mg (3−), In on Mg (2−), In on Zr (5−), In on Zr (4−) and In on Ir (−) are left out, since each doesn't hold that charge here, and gives electrons to the conduction band or to distant atoms. Whether a defect holds a charge was tested only in PBEsol or r²SCAN, so a state that is left out might be held with the Fermi level between r²SCAN's band edge and HSE06's. The p-type limit lies beyond r²SCAN's own band edge, so such a state could pin the Fermi level sooner. A hole or an electron in a wide orbital that is made of a band's own states is taken to move with that band's edge from r²SCAN to HSE06. The formation energies above include that change, which is 0.40 eV for the Ir vacancy (3+, spin 1), 0.20 eV for the Ir vacancy (2+, spin 1/2), 0.80 eV for interstitial Zr (4+), 0.20 eV for interstitial Ir (2+, spin 1/2), 0.04 eV for Mg on Ir (+, spin 1), 0.02 eV for Mg on Ir (2+, spin 1/2), 0.40 eV for Ir on Zr (+, spin 1), 0.40 eV for Ir on Zr (3+), 0.60 eV for Ir on Zr (2+, spin 1/2), 0.20 eV for Ir on In (5+, spin 1/2), 0.40 eV for In on Zr (+), 0.80 eV for In on Zr (3+), 0.60 eV for In on Zr (2+, spin 1/2), 0.04 eV for In on Ir (2+, spin 1), 0.02 eV for In on Ir (3+, spin 1/2), 0.04 eV for the Ir vacancy (−), 0.09 eV for the Ir vacancy (3−), 0.04 eV for interstitial Ir (3−), 0.02 eV for interstitial Ir (2−, spin 1/2), 0.02 eV for interstitial In (−, spin 1), 0.04 eV for interstitial In (3−), 0.04 eV for interstitial In (2−, spin 1/2), 0.06 eV for Zr on Mg (−, spin 1/2), 0.20 eV for Zr on Ir (−, spin 2), 0.04 eV for Ir on Mg (−, spin 1), 0.09 eV for Ir on Mg (3−), 0.06 eV for Ir on Mg (2−, spin 1/2), 0.40 eV for Ir on In (2−, spin 1), 0.60 eV for Ir on In (−, spin 1/2), 0.20 eV for Ir on In (3−, spin 1/2), 0.04 eV for In on Mg (−), 0.04 eV for In on Zr (3−), 0.02 eV for In on Zr (2−, spin 1/2), 0.09 eV for In on Ir (2−, spin 1), 0.13 eV for In on Ir (4−) and 0.09 eV for In on Ir (3−, spin 3/2)."]}, "run_times": {"this_property": ["Our DFT code, r²SCAN single point (4 atoms, 5×5×5 k-mesh): 4 s on 4 vCPUs (AMD EPYC).", "Our DFT code, HSE06 single point with band energies (4 atoms, 6×6×6 k-mesh, bands at 2 k-points): 23 s on 16 vCPUs (AMD EPYC).", "Our DFT code, r²SCAN single point with band energies (4 atoms, 7×7×7 k-mesh, bands at 4 k-points): 3 s on 4 vCPUs (AMD EPYC).", "Our DFT code, r²SCAN DFPT Γ-point phonons, permittivity and Born charges with their ground state (4 atoms, 6×6×6 k-mesh, further k-points of its own for the field's response): 15 s on 4 vCPUs (AMD EPYC).", "pydefect, finite-size charge corrections, 286 runs: 1 to 3 s each on 4 vCPUs, summing to 11 min.", "Its runs, timed or not, include those on the perfect crystal, and any on an element, but not those behind its hull of competing phases."]}}